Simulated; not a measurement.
{"formula": "MgZr6In", "space_group": "P4/mmm", "property": "optical response and colour of a metal", "method": {"name": "r²SCAN", "program": "dft", "known_error": "In our tests on 21 metals, its reflectance near 633 nm missed the measured one by 4 percentage points in the median, but by 19 to 28 in copper, TiN and AuAl₂, and in an earlier test by 38 in VN."}, "notes": ["The spectrum is that of independent particles, without local fields or spin–orbit coupling. The free electrons' damping isn't calculated, but taken as 0.1 eV. The transitions between bands are smeared by 0.1 eV, and their lifetimes, which would smooth peaks and dips, are left out.", "A reflectance is a flat surface's at normal incidence, and the colour is that of its mirror reflection in daylight. They and ε are means over polarisations. The film is free-standing and has that mean ε, and the sunlight is AM1.5G. The sphere is far smaller than the wavelength, and a value for a range is a mean over photon energy. The dip is the lowest clear local minimum from 390 to 750 nm, and its place is only rough.", "The lowest plasmon is taken as the first energy at which ε₁ rises through zero with an ε₂ under 2, or under 5 if that zero is sharp. The strongest peak of energy loss can lie far higher. Over 8 eV ε₁ often grazes zero, so the plasmon can be many eV wide, and another zero could have counted. Its energy hasn't been tested against measurement."], "values": {"unscreened_plasma_energy_of_free_electrons_eV": 2.93, "polarisation_of_plasmon_and_onset": "none, as they are those of the mean ε", "lowest_plasmon_eV": 15.78, "interband_onset_eV": null, "reflectance_percent": {"450 nm": 51, "550 nm": 54, "633 nm": 59, "650 nm": 60}, "permittivity_at_633_nm": {"ε1": -5.5, "ε2": 20}, "dip_in_reflectance": {"wavelength_nm": 420, "reflectance_percent": 50}, "interband_ε2": {"0.5 eV": 73, "0.75 eV": 66, "1 eV": 53, "1.25 eV": 41, "1.5 eV": 29, "2 eV": 19, "3 eV": 17, "5 eV": 5.6}, "plasmonic_quality_−ε1/ε2_at_633_nm": 0.28, "colour_CIELAB": {"L*": 79, "a*": 2, "b*": 4, "C*": 4}, "sunlight_absorbed_by_an_opaque_piece_percent": 38, "daylight_through_a_10_nm_film_percent": 24, "width_of_hyperbolic_range_eV": 0.0, "absorption_of_a_small_sphere_in_water_um2_per_um3": {"400 to 700 nm": 15, "700 to 1350 nm": 4.3}, "mean_interband_ε2_from_800_to_2500_nm": 51}, "structure": {"cell": {"a": 4.472, "c": 8.955}, "sites": [["Mg", "1a", 0, 0, 0], ["Zr", "1c", 0.5, 0.5, 0], ["Zr", "1d", 0.5, 0.5, 0.5], ["Zr", "4i", 0, 0.5, 0.251], ["In", "1b", 0, 0, 0.5]], "relaxed_in": "r²SCAN", "starting_structure": "a calculated one from the Alexandria database"}, "ground_state": {"method": "r²SCAN", "program": "dft", "energy_above_hull_meV_per_atom": 24, "magnetic_order": "none"}, "notes_on_the_results": {"notes": ["The mean ε₁ first rises through zero at 0.53 eV, but with an ε₂ of 75 that is too damped to count as a plasmon. The lowest zero that is sharp, or has little loss, is the plasmon at 15.78 eV.", "Up to 8 eV, the mean ε₂ of the transitions between bands has a local peak of 7.4 at 7.0 eV. It is already over 1 at 0.3 eV, the lowest energy that is looked at, so no onset is given. A clear window, in which it stays under 1 just above the plasmon, is looked for only where the plasmon lies under 5 eV.", "At 633 nm, depending on the polarisation, it reflects 58% across c and 62% along c, a contrast of 4 points.", "The absorption of a small sphere of it in water has no strong, clear peak between 0.5 and 5 eV, but rises to 87 μm² per μm³ by 5 eV. The sphere's plasmon needs ε₁ near −3.5 and a small ε₂.", "From 2.92 eV to 3.05 eV, ε₁ is negative for one polarisation and positive for another, and that is the widest of several such stretches. But to count as hyperbolic it has to be larger in size than ε₂ in both, and no such range is 0.05 eV wide. Within that stretch it comes nearest at 3.01 eV, where ε is 0.45 + 17i across c and −0.49 + 17i along c."]}, "run_times": {"this_property": ["r²SCAN single point with independent-particle optics (8 atoms, 384 k-points, 81 empty bands, k·p interpolation between the k-points): 14 min on 4 vCPUs (AMD EPYC)."]}}